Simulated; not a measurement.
{"formula": "C9H18Cl2N6OS", "space_group": "P-1", "property": "electric field gradients and quadrupole couplings", "method": {"name": "r²SCAN+rVV10", "program": "dft", "known_error": "In our tests on 74 crystals, 83 quadrupole couplings of various elements lay typically 10% from the measured ones, and within 25% four times in five, though small ones can be far off."}, "notes": ["The gradients are for atoms at rest. Vzz is the tensor's principal value of largest size. A coupling is the size of eQVzz/h, for the isotope's tabulated quadrupole moment Q (Stone, IAEA, INDC(NDS)-0833, 2021). A site's number counts its element's sites in the structure's order.", "Our tests had no ²H, and no ¹⁴N in a molecule. Where water or a CH₃, NH₃ or NH₄ group turns, a measured coupling is an average, and can be far smaller.", "The remaining notes are on the crystal's structure and ground state.", "In a crystal of molecules, the gap in r²SCAN+rVV10 was typically 35 to 45% narrower than by G₀W₀ in our tests."], "caution": "Some of these results are doubtful; see the notes after them.", "values": {"sites": {"C1": {"Vzz_1e21_V_per_m2": 4.23, "asymmetry": 0.51}, "C2": {"Vzz_1e21_V_per_m2": 2.37, "asymmetry": 0.35}, "C3": {"Vzz_1e21_V_per_m2": 2.04, "asymmetry": 0.31}, "C4": {"Vzz_1e21_V_per_m2": 1.7, "asymmetry": 0.43}, "C5": {"Vzz_1e21_V_per_m2": 1.01, "asymmetry": 0.82}, "C6": {"Vzz_1e21_V_per_m2": 3.64, "asymmetry": 0.07}, "C7": {"Vzz_1e21_V_per_m2": 3.79, "asymmetry": 0.94}, "C8": {"Vzz_1e21_V_per_m2": -2.0, "asymmetry": 0.95}, "C9": {"Vzz_1e21_V_per_m2": 1.47, "asymmetry": 0.3}, "H1": {"Vzz_1e21_V_per_m2": 3.14, "asymmetry": 0.2, "isotope": "2H", "quadrupole_coupling_size_MHz": 0.217, "highest_NQR_line_MHz": 0.174}, "H2": {"Vzz_1e21_V_per_m2": 2.58, "asymmetry": 0.07, "isotope": "2H", "quadrupole_coupling_size_MHz": 0.178, "highest_NQR_line_MHz": 0.136}, "H3": {"Vzz_1e21_V_per_m2": 2.8, "asymmetry": 0.03, "isotope": "2H", "quadrupole_coupling_size_MHz": 0.194, "highest_NQR_line_MHz": 0.147}, "H4": {"Vzz_1e21_V_per_m2": 3.46, "asymmetry": 0.18, "isotope": "2H", "quadrupole_coupling_size_MHz": 0.239, "highest_NQR_line_MHz": 0.19}, "H5": {"Vzz_1e21_V_per_m2": 2.8, "asymmetry": 0.04, "isotope": "2H", "quadrupole_coupling_size_MHz": 0.194, "highest_NQR_line_MHz": 0.147}, "H6": {"Vzz_1e21_V_per_m2": 3.6, "asymmetry": 0.13, "isotope": "2H", "quadrupole_coupling_size_MHz": 0.249, "highest_NQR_line_MHz": 0.195}, "H7": {"Vzz_1e21_V_per_m2": 3.44, "asymmetry": 0.15, "isotope": "2H", "quadrupole_coupling_size_MHz": 0.237, "highest_NQR_line_MHz": 0.187}, "H8": {"Vzz_1e21_V_per_m2": 3.27, "asymmetry": 0.16, "isotope": "2H", "quadrupole_coupling_size_MHz": 0.226, "highest_NQR_line_MHz": 0.179}, "H9": {"Vzz_1e21_V_per_m2": 2.75, "asymmetry": 0.27, "isotope": "2H", "quadrupole_coupling_size_MHz": 0.19, "highest_NQR_line_MHz": 0.155}, "H10": {"Vzz_1e21_V_per_m2": 2.83, "asymmetry": 0.06, "isotope": "2H", "quadrupole_coupling_size_MHz": 0.195, "highest_NQR_line_MHz": 0.15}, "H11": {"Vzz_1e21_V_per_m2": 2.76, "asymmetry": 0.04, "isotope": "2H", "quadrupole_coupling_size_MHz": 0.191, "highest_NQR_line_MHz": 0.145}, "H12": {"Vzz_1e21_V_per_m2": 3.13, "asymmetry": 0.21, "isotope": "2H", "quadrupole_coupling_size_MHz": 0.216, "highest_NQR_line_MHz": 0.173}, "H13": {"Vzz_1e21_V_per_m2": 2.65, "asymmetry": 0.06, "isotope": "2H", "quadrupole_coupling_size_MHz": 0.183, "highest_NQR_line_MHz": 0.14}, "H14": {"Vzz_1e21_V_per_m2": 2.82, "asymmetry": 0.05, "isotope": "2H", "quadrupole_coupling_size_MHz": 0.195, "highest_NQR_line_MHz": 0.149}, "H15": {"Vzz_1e21_V_per_m2": 2.73, "asymmetry": 0.06, "isotope": "2H", "quadrupole_coupling_size_MHz": 0.189, "highest_NQR_line_MHz": 0.144}, "H16": {"Vzz_1e21_V_per_m2": 2.55, "asymmetry": 0.03, "isotope": "2H", "quadrupole_coupling_size_MHz": 0.176, "highest_NQR_line_MHz": 0.134}, "H17": {"Vzz_1e21_V_per_m2": 2.75, "asymmetry": 0.06, "isotope": "2H", "quadrupole_coupling_size_MHz": 0.19, "highest_NQR_line_MHz": 0.146}, "H18": {"Vzz_1e21_V_per_m2": 1.95, "asymmetry": 0.27, "isotope": "2H", "quadrupole_coupling_size_MHz": 0.135, "highest_NQR_line_MHz": 0.11}, "O": {"Vzz_1e21_V_per_m2": -14.2, "asymmetry": 0.71, "isotope": "17O", "quadrupole_coupling_size_MHz": 8.82, "highest_NQR_line_MHz": 2.45}, "N1": {"Vzz_1e21_V_per_m2": -10.4, "asymmetry": 0.5, "isotope": "14N", "quadrupole_coupling_size_MHz": 5.16, "highest_NQR_line_MHz": 4.52}, "N2": {"Vzz_1e21_V_per_m2": -9.23, "asymmetry": 0.57, "isotope": "14N", "quadrupole_coupling_size_MHz": 4.56, "highest_NQR_line_MHz": 4.07}, "N3": {"Vzz_1e21_V_per_m2": -9.3, "asymmetry": 0.06, "isotope": "14N", "quadrupole_coupling_size_MHz": 4.6, "highest_NQR_line_MHz": 3.51}, "N4": {"Vzz_1e21_V_per_m2": -7.77, "asymmetry": 0.39, "isotope": "14N", "quadrupole_coupling_size_MHz": 3.84, "highest_NQR_line_MHz": 3.26}, "N5": {"Vzz_1e21_V_per_m2": -7.58, "asymmetry": 0.44, "isotope": "14N", "quadrupole_coupling_size_MHz": 3.74, "highest_NQR_line_MHz": 3.22}, "N6": {"Vzz_1e21_V_per_m2": 3.31, "asymmetry": 0.48, "isotope": "14N", "quadrupole_coupling_size_MHz": 1.64, "highest_NQR_line_MHz": 1.42}, "S": {"Vzz_1e21_V_per_m2": 20.0, "asymmetry": 0.98, "isotope": "33S", "quadrupole_coupling_size_MHz": 33.6, "highest_NQR_line_MHz": 19.3}, "Cl1": {"Vzz_1e21_V_per_m2": -4.2, "asymmetry": 0.24, "Vzz_axis": "at 81° to the line to its nearest atom, an H", "isotope": "35Cl", "quadrupole_coupling_size_MHz": 8.3, "highest_NQR_line_MHz": 4.19}, "Cl2": {"Vzz_1e21_V_per_m2": 1.99, "asymmetry": 0.12, "Vzz_axis": "at 22° to the line to its nearest atom, an H", "isotope": "35Cl", "quadrupole_coupling_size_MHz": 3.92, "highest_NQR_line_MHz": 1.97}}}, "structure": {"cell": {"a": 7.553, "b": 10.212, "c": 10.552, "alpha": 69.71, "beta": 73.89, "gamma": 77.48}, "sites": [["C", "2i", 0.0114, 0.1683, 0.2503], ["C", "2i", 0.0287, 0.4195, 0.3877], ["C", "2i", 0.0383, 0.0789, 0.6205], ["C", "2i", 0.0858, 0.0255, 0.2906], ["C", "2i", 0.2422, 0.0426, 0.6171], ["C", "2i", 0.2407, 0.5067, 0.9476], ["C", "2i", 0.2771, 0.9944, 0.2385], ["C", "2i", 0.2836, 0.2372, 0.1125], ["C", "2i", 0.3877, 0.8534, 0.2668], ["H", "2i", 0.1147, 0.6018, 0.2533], ["H", "2i", 0.1337, 0.7991, 0.7077], ["H", "2i", 0.135, 0.4727, 0.9187], ["H", "2i", 0.1821, 0.4459, 0.6845], ["H", "2i", 0.1801, 0.5487, 0.0342], ["H", "2i", 0.1804, 0.8723, 0.0182], ["H", "2i", 0.1998, 0.0298, 0.9345], ["H", "2i", 0.2416, 0.6117, 0.5796], ["H", "2i", 0.23, 0.2691, 0.4628], ["H", "2i", 0.2747, 0.9476, 0.6986], ["H", "2i", 0.3207, 0.0278, 0.5177], ["H", "2i", 0.2899, 0.4712, 0.3264], ["H", "2i", 0.3128, 0.5844, 0.8592], ["H", "2i", 0.311, 0.7781, 0.2597], ["H", "2i", 0.2929, 0.1288, 0.6294], ["H", "2i", 0.4076, 0.8159, 0.3733], ["H", "2i", 0.4772, 0.1461, 0.8051], ["H", "2i", 0.5114, 0.0832, 0.1086], ["O", "2i", 0.2721, 0.938, 0.9696], ["N", "2i", 0.0331, 0.8013, 0.453], ["N", "2i", 0.0887, 0.291, 0.4678], ["N", "2i", 0.1061, 0.2721, 0.1641], ["N", "2i", 0.1483, 0.5414, 0.618], ["N", "2i", 0.1554, 0.5057, 0.3173], ["N", "2i", 0.3686, 0.1029, 0.1524], ["S", "2i", 0.4179, 0.3601, 0.9893], ["Cl", "2i", 0.0632, 0.2321, 0.8634], ["Cl", "2i", 0.4802, 0.6958, 0.6107]], "relaxed_in": "r²SCAN+rVV10", "starting_structure": "a measured one from the Crystallography Open Database"}, "ground_state": {"method": "r²SCAN+rVV10", "program": "dft", "energy_above_hull_meV_per_atom": 176, "magnetic_order": "none"}, "notes_on_the_results": {"notes": ["By Löwdin's projections, Cl1's p orbital along the axis of Vzz holds 1.96 electrons, and the two across it 1.86 each on average; Cl2's p orbital along the axis of Vzz holds 1.86 electrons, and the two across it 1.92 each on average. These counts move charge from anions to cations, so they compare only between sites with like neighbours, and to about 0.03 electron. In our tests an imbalance of under 0.2 electron followed the gradient poorly.", "Where the asymmetry is near 1, Vzz's sign and axis say little.", "The remaining notes are on the crystal's structure and ground state.", "Its volume ends 6% smaller than in the measured structure from which it began. The calculation leaves out thermal and zero-point expansion."]}, "run_times": {"this_property": ["r²SCAN+rVV10 single point with electric field gradients (74 atoms, 60 k-points): 75 s on 16 vCPUs (Intel Xeon).", "r²SCAN+rVV10 single point (74 atoms, 60 k-points): 52 s on 16 vCPUs (AMD EPYC).", "Together these used 34 vCPU-minutes."]}}